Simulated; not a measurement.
{"formula": "TbFe6Sn6", "space_group": "Cmcm", "property": "Mössbauer parameters", "of": {"nucleus": "119Sn"}, "method": {"name": "r²SCAN", "program": "our DFT code", "known_error": "In our tests its isomer shifts missed 27 measured ones by 0.12 mm/s on average, and its splittings were typically a quarter off, and too large for tin(II)."}, "notes": ["The parameters are for atoms at rest. Velocities are for the γ ray of 23.87 keV. The splitting has the sign of eQVzz, for the excited level's tabulated quadrupole moment Q of −132 mb (Stone, IAEA, INDC(NDS)-0833, 2021). A site's number counts its element's sites in the structure's order.", "The hyperfine field rests on the calculated magnetic order, leaves out its orbital and dipolar parts, and isn't given as a value. At Sb in Pd₂MnSb it was 15% too large (Phys. Rev. C 13, OSTI 7362589).", "The isomer shift is against CaSnO₃ or SnO₂, from the density at the nucleus by a straight line that is fitted to the measured shifts of 27 sites. How well it ranks similar crystals hasn't been tested. Any hyperfine field from the 4f moments of Tb is left out.", "Spin–orbit coupling is left out, which can move the gradients at and beside Sn. In our tests it moved some heavy elements' by next to nothing, and Bi's in Bi₂Se₃ by over half.", "The gradients are those of the magnetic state, whose order, uneven filling of the orbitals or slight distortion can give a site a gradient or an asymmetry that the structure's symmetry forbids.", "Where the asymmetry is near 1, the signs and Vzz's axis say little.", "The remaining notes are on the crystal's structure and ground state.", "Tb is calculated as trivalent, with its 4f electrons held in the core, so their moment and levels are left out. Its PAW file is pslibrary's, regenerated with an added f projector that was set by agreement with VASP.", "r²SCAN puts the magnetic metals Cr, Fe and Co too low in energy beside many of their compounds, so one that has been made can seem unstable, most of all where that element is among its competing phases. r²SCAN puts grey tin, the reference for Sn, about 0.1 eV per atom too far below white tin, the metal (against the real difference in Mehl et al., arXiv:2010.07168). So a metal's formation energy can be about 0.1 eV too high for each Sn atom, as our fit to measured intermetallics also finds, with a wide scatter. That changes its energy above the hull only where elemental Sn is a competing phase.", "r²SCAN can give a metal moments that are too large, or that the real one lacks, and can choose the wrong order."], "caution": "The crystal's structure or ground state is in some doubt; see the notes after the results.", "values": {"sites": {"Sn1": {"isomer_shift_mm_per_s": 1.8, "quadrupole_splitting_mm_per_s": 1.88, "Vzz_1e21_V_per_m2": 19.7, "asymmetry": 0.99, "contact_hyperfine_field_T": null}, "Sn2": {"isomer_shift_mm_per_s": 1.89, "quadrupole_splitting_mm_per_s": 1.8, "Vzz_1e21_V_per_m2": -21.6, "asymmetry": 0.15, "Vzz_axis": "along a", "contact_hyperfine_field_T": null}, "Sn3": {"isomer_shift_mm_per_s": 1.69, "quadrupole_splitting_mm_per_s": -1.58, "Vzz_1e21_V_per_m2": 17.3, "asymmetry": 0.81, "Vzz_axis": "along b", "contact_hyperfine_field_T": null}, "Sn4": {"isomer_shift_mm_per_s": 1.61, "quadrupole_splitting_mm_per_s": 1.1, "Vzz_1e21_V_per_m2": -13.3, "asymmetry": 0.08, "Vzz_axis": "along a", "contact_hyperfine_field_T": null}, "Sn5": {"isomer_shift_mm_per_s": 1.82, "quadrupole_splitting_mm_per_s": 0.38, "Vzz_1e21_V_per_m2": -4.54, "asymmetry": 0.17, "Vzz_axis": "along its bonds to Sn and Tb", "contact_hyperfine_field_T": null}}, "mean_isomer_shift_mm_per_s": 1.77}, "structure": {"cell": {"a": 8.969, "b": 18.713, "c": 5.424}, "sites": [["Tb", "4c", 0, 0.1283, 0.25], ["Fe", "8d", 0.25, 0.25, 0], ["Fe", "8e", 0.2468, 0, 0], ["Fe", "8g", 0.247, 0.8751, 0.25], ["Sn", "4c", 0, 0.2956, 0.25], ["Sn", "4c", 0, 0.46, 0.25], ["Sn", "4c", 0, 0.7893, 0.25], ["Sn", "4c", 0, 0.9581, 0.25], ["Sn", "8g", 0.1637, 0.6247, 0.25]], "relaxed_in": "r²SCAN", "starting_structure": "a measured one from the Crystallography Open Database"}, "ground_state": {"method": "r²SCAN", "program": "our DFT code", "energy_above_hull_meV_per_atom": 70, "magnetic_order_without_4f_moments": "antiferromagnetic", "kind_of_order_is_decided_in_this_method": false}, "notes_on_the_results": {"notes": ["At Sn1 the asymmetry is so near 1 that the quadrupole splitting and Vzz have no sign.", "At Sn1 the calculation gives a contact hyperfine field of zero.", "At Sn2 the calculation gives a contact hyperfine field of zero.", "At Sn3 the calculation gives a contact hyperfine field of zero.", "At Sn4 the calculation gives a contact hyperfine field of zero.", "At Sn5 the calculation gives a contact hyperfine field of size 54.2 T.", "By Löwdin's projections, Sn1's valence shell holds 1.44 s and 2.93 p electrons, of which the p orbital along the axis of Vzz holds 0.80 electrons, and the two across it 1.06 each on average; Sn2's valence shell holds 1.49 s and 2.85 p electrons, of which the p orbital along the axis of Vzz holds 1.18 electrons, and the two across it 0.84 each on average; Sn3's valence shell holds 1.40 s and 3.03 p electrons, of which the p orbital along the axis of Vzz holds 0.85 electrons, and the two across it 1.09 each on average. These counts move charge from anions to cations, so they compare only between sites with like neighbours, and to about 0.03 electron. In our tests such counts followed large changes of a gradient, but not always those of about 10%. In a few test crystals an s electron was worth about +3.6 mm/s of shift, and a p electron −0.4.", "The remaining notes are on the crystal's structure and ground state.", "The magnetic order is undecided, since the lowest states are too close to rank with confidence."]}, "run_times": {"this_property": ["Our DFT code, r²SCAN single point with electric field gradients, 2 runs (52 atoms, spin-polarised): 2.4 min (64 k-points) and 4.3 min (112 k-points) on 16 vCPUs (AMD EPYC).", "Our DFT code, r²SCAN single point (52 atoms, 96 k-points, spin-polarised): 8.0 min on 16 vCPUs (AMD EPYC).", "Together these used 3.9 vCPU-hours."]}}